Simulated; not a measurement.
{"formula": "CdZnSe2", "space_group": "R3m", "property": "point defect", "of": {"defect": "Se vacancy", "site": ["Se", "3a", 0, 0, 0.6161]}, "method": {"name": "HSE06 supercell at one k-point, with the atoms held where r²SCAN+rVV10 left them after a search in PBEsol, and corrected for its size", "program": "VASP 6.6.1, with our DFT code for the band gap and the permittivities, and pydefect 0.10.1 for the correction", "known_error": "Seven anion vacancies' levels were 0.5 eV from measured ones on average."}, "notes": ["Charges from +2 to −2 were calculated, in a supercell of 48 atoms whose images lie 11.0 Å apart. There, at one mean-value k-point, away from Γ, VASP relaxed 15 defect structures with PBEsol, and then, with r²SCAN+rVV10, the best at each charge that the defect held. A relaxation stops, often at its first step in the second functional, once it is predicted to gain under 4 meV more in the first or 8 meV in the second, and that gain is counted. One that runs out of steps may have up to 50 meV left. The size correction (after Kumagai and Oba) uses a static permittivity of 9.6 to 10.0 by axis. Of two sites it is on the one that is lowest at a charge of +2, by 0.12 eV in PBEsol. Its other charges were started only there, and on another site its levels may differ.", "The remaining notes are on the crystal's structure and ground state.", "The gap in r²SCAN+rVV10 is typically 20 to 30% too narrow, by our tests."], "values": {"host_band_gap_eV": 1.73, "stable_charges": [2, 0], "transition_levels": [{"charges": "+2/0", "above_valence_band_eV": 0.66, "below_conduction_band_eV": 1.07}]}, "structure": {"cell": {"a": 4.135, "c": 20.51}, "sites": [["Cd", "3a", 0, 0, 0], ["Zn", "3a", 0, 0, 0.4974], ["Se", "3a", 0, 0, 0.1282], ["Se", "3a", 0, 0, 0.6161]], "relaxed_in": "r²SCAN+rVV10", "starting_structure": "a calculated one from the Materials Project"}, "ground_state": {"method": "r²SCAN+rVV10", "program": "our DFT code", "energy_above_hull_meV_per_atom": 27, "magnetic_order": "none"}, "notes_on_the_results": {"notes": ["VASP then ran HSE06 on three of the defect's structures and on the perfect cell, with the atoms held. Those are the states that were stable in r²SCAN or might become so, and the hybrid hasn't tested any other charge. The valence-band top is the perfect cell's highest level, moved by r²SCAN's step from its k-point to the true top, and the gap of 1.7 eV is HSE06's by our DFT code.", "As the Fermi level rises through the gap, the defect's charge goes from +2 to 0. (+2/0) lies 0.66 eV above the valence-band top and 1.07 eV below the conduction-band bottom. It takes more than one electron at once (negative U), and there the charge +1 lies 0.49 eV higher. No negative state was found to be stable in the gap.", "Counting from the valence-band top, the study from r²SCAN+rVV10's energies, in the same gap, has (+2/0) at 0.44 eV.", "At a charge of +2, its nearest Zn (at first 2.43 Å away) moves about 0.6 Å outwards, and its 3 nearest Cd (at first 2.60 Å away) move about 0.45 Å outwards. At a charge of 0, its nearest Zn (at first 2.43 Å away) moves about 0.55 Å outwards, and its 3 nearest Cd (at first 2.60 Å away) move about 0.65 Å inwards.", "The remaining notes are on the crystal's structure and ground state.", "Another structure of this formula, one built by analogy in space group I-42d, lies 23 meV per atom below the crystal."]}, "run_times": {"this_property": ["Our DFT code, r²SCAN single point, 2 runs (4 atoms): 5 s (108 k-points) and 7 s (392 k-points) on 4 vCPUs (AMD EPYC).", "Our DFT code, r²SCAN single point with band energies, 2 runs (4 atoms, 108 k-points): 4 s (bands at 3 k-points) and 7 s (bands at 68 k-points) on 4 vCPUs (AMD EPYC).", "Our DFT code, HSE06 single point (4 atoms, 196 k-points): 29 s on 16 vCPUs (Intel Xeon).", "Our DFT code, r²SCAN single point with band energies (4 atoms, 196 k-points, bands at 4 k-points): 8 s on 4 vCPUs (Intel Xeon).", "Our DFT code, r²SCAN DFPT Γ-point phonons, permittivity and Born charges with their ground state (4 atoms, 256 k-points, 864-point k-mesh for the density and further k-points of its own for the field's response): 17 s on 16 vCPUs (AMD EPYC).", "pydefect, finite-size charge corrections, 17 runs: 2 to 4 s each on 4 vCPUs, summing to 41 s.", "Its runs, timed or not, include those on the perfect crystal, and the semilocal search for the defect's structures."]}}